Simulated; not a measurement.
{"material": "amorphous SiO₂/largely crystalline HfO₂ with an oxide layer of 75% Tc and 25% Nb", "family": "dipole layers between amorphous silica and largely crystalline hafnia", "design": {"dopant": "Nb", "codopant": "Tc", "share": 75}, "added_cations_1e14_per_cm2": {"Nb": 1.81, "Tc": 5.44}, "method": "Learned potentials made this structure. NEP89 quenched the two films, and PET-MAD relaxed them, and then, with every mass set to 25 u, melted the middle of the stack at 5000 K, held it at 3200 K for 4.5 ps, cooled it to 1400 K in 9 ps and then to 100 K, and relaxed it. r²SCAN at 500 eV (PAW, Γ point, dipole correction) then relaxed it for up to 12 steps, towards 0.12 eV/Å. Atoms tagged 0 stayed where the potentials put them, and those tagged 2 moved as one body. The undoped stacks' and crystalline oxides' values were calculated beforehand in the DFT code, with the same PAW files. A threshold shift is the vacuum step of a blank, which is the same stack with a layer of HfO₂, less this stack's. In trials with Tc alone, no chain of bonds joined the silica to the hafnia in 8 of 11 cells. The shift of such a cell is that of two separate faces with the oxide between them, and not of a bonded gate stack.", "check_against_measurements": "This method missed its check: for six elements, differences between mean shifts were 0.32 V off, where 0.25 was allowed and predicting no change gives 0.44. That supports a large change's direction, and not its size. The other quantities are unchecked. No measured shift was compared for Nb. No measured shift was compared for Tc.", "limits": "There is no silicon channel, gate metal or fixed charge, and the layer was put at the interface by hand. The potentials have no explicit long-range electrostatics. PET-MAD's energies favour large dipoles more than r²SCAN's do, so it probably exaggerates differences between layers. The slab's free faces can set its gap. The melt's height is fixed by an assumed volume for each oxide, which the added thickness mostly repeats.", "note": "This is one small glass. Its step scatters from glass to glass by 0.6 to 1.2 V, depending on the layer, so only the mean of many is a prediction. A state's shares are as the DFT code divides it among the atoms, and another division would give other shares.", "zero_of_the_shifts": "The blank only adds HfO₂ to HfO₂, which should shift nothing, yet its vacuum step lies 0.26 ± 0.05 V from that of the stack with no layer, for an unknown cause. So the zero of these shifts is unsure by about that much, and those from the blank were mostly more negative than the measured ones.", "left_out_of_the_mean_because": "the gap was under 0.2 eV", "r2SCAN": {"vacuum_step_hafnia_less_silica_eV": -2.422, "slab_gap_eV": 0.052, "highest_filled_state_shares": {"Si": 0.05, "O": 0.95, "Hf": 0.0, "Tc": 0.01, "Nb": 0.0}, "lowest_empty_state_shares": {"Si": 0.0, "O": 0.5, "Hf": 0.02, "Tc": 0.48, "Nb": 0.0}, "threshold_shift_V": 0.817, "largest_force_left_eV_per_angstrom": 0.352, "dopants": {"Nb": {"effective_coordination_number": 3.87, "oxygen_bond_angstrom": 1.857, "share_of_its_oxygens_on_Si": 0.29, "share_of_its_oxygens_on_Hf": 0.29}, "Tc": {"effective_coordination_number": 4.2, "oxygen_bond_angstrom": 1.752, "share_of_its_oxygens_on_Si": 0.19, "share_of_its_oxygens_on_Hf": 0.46}}, "Si_O_Si_bridges": 44, "oxygens_on_one_Si": 9, "O_O_bonds": 1}, "structure_from_the_learned_potentials": {"cell_angstrom": [10.5, 10.5, 32.0], "elements": "Si Si O O Si O O Si O Si Si Si O O O O Si Si O O O O Si O O O O O Si O Si O O O O O Si O Si O Si O O O O O O O O O Si O Si Si Si Si O Si O O O O O Si Si O O O O O O Si O Hf O Hf O O O O O O O O O Hf O Hf Hf O O O O O O Hf Hf O Hf Hf O O O O O O Hf Hf O Hf Hf Hf O O Hf O Hf O O Hf O Hf O O Hf Hf O Hf O O O O O O Hf O O O O Hf O Hf O O O O O O O Tc O O Nb O Tc O O Tc O Tc O O O O O Tc O O O O Nb O O O O Tc O O", "tags": "0110000100011010001011010101101001010110101110000001011100011110110101012221211111212112122112121111211222211121222122222222121122211122112211111111111111111111111111111111111111", "positions_angstrom": [[4.136, 7.156, 6.491], [7.703, 9.925, 12.997], [7.097, 2.031, 10.666], [8.192, 3.64, 8.81], [0.783, 10.255, 6.143], [3.46, 0.611, 9.175], [5.888, 6.121, 8.71], [2.918, 8.79, 12.692], [10.328, 5.417, 8.088], [1.398, 2.364, 6.637], [1.23, 7.497, 6.062], [5.73, 7.589, 13.55], [8.54, 9.298, 11.702], [1.045, 3.868, 6.213], [2.801, 2.442, 11.096], [9.166, 0.664, 9.008], [3.33, 0.616, 7.568], [4.938, 7.411, 9.107], [4.477, 8.422, 13.04], [4.761, 0.127, 7.029], [9.75, 9.262, 20.498], [6.154, 6.24, 12.732], [5.347, 4.935, 7.688], [2.635, 9.994, 11.712], [4.253, 4.158, 8.597], [7.306, 7.115, 10.614], [7.31, 9.97, 7.244], [1.473, 6.36, 9.916], [8.713, 7.84, 11.03], [4.71, 5.647, 6.372], [8.217, 3.145, 10.333], [0.608, 2.029, 8.018], [0.932, 1.259, 5.508], [1.177, 0.774, 10.27], [3.703, 7.352, 8.05], [3.218, 4.985, 11.479], [5.804, 9.42, 7.313], [4.933, 3.728, 9.817], [7.41, 5.918, 11.747], [8.168, 1.87, 6.863], [0.01, 1.516, 9.492], [9.794, 10.191, 6.74], [1.914, 3.68, 20.233], [4.634, 0.722, 11.185], [1.213, 7.726, 16.805], [0.265, 6.257, 5.619], [1.03, 7.616, 7.692], [5.348, 8.243, 6.244], [2.071, 10.156, 7.162], [5.714, 8.797, 8.816], [7.937, 3.423, 7.236], [9.758, 2.626, 10.494], [8.584, 0.428, 7.487], [2.907, 0.81, 10.694], [3.943, 3.561, 11.175], [2.723, 6.45, 10.954], [6.418, 3.913, 7.059], [10.377, 4.962, 6.526], [2.784, 7.264, 5.634], [4.121, 7.199, 10.485], [2.272, 9.173, 14.167], [7.802, 4.451, 11.278], [5.172, 3.039, 12.165], [0.256, 6.779, 8.857], [5.861, 1.587, 11.651], [8.864, 6.665, 12.301], [2.973, 2.084, 6.938], [9.719, 7.65, 9.781], [0.846, 8.879, 5.292], [1.43, 6.499, 19.562], [8.918, 4.305, 6.281], [7.332, 3.819, 15.26], [3.544, 0.215, 26.644], [10.164, 7.212, 25.18], [6.03, 1.963, 24.88], [8.618, 5.313, 22.615], [6.027, 5.462, 24.887], [1.532, 8.811, 21.683], [2.265, 10.22, 16.828], [4.642, 3.769, 22.956], [4.366, 5.102, 20.603], [6.667, 0.605, 12.708], [0.778, 8.961, 24.888], [4.916, 2.126, 20.906], [0.776, 5.463, 24.894], [0.761, 7.029, 21.497], [10.009, 0.296, 23.078], [2.251, 1.963, 26.272], [6.024, 0.792, 19.848], [8.792, 3.711, 26.649], [8.753, 1.968, 24.685], [2.045, 1.453, 22.03], [4.747, 0.184, 23.067], [3.506, 1.97, 24.688], [7.367, 7.993, 21.008], [10.163, 3.713, 25.177], [0.089, 3.536, 20.845], [9.886, 1.658, 20.959], [8.514, 1.642, 22.486], [6.172, 3.894, 21.084], [6.028, 8.962, 24.885], [4.943, 7.399, 22.965], [10.024, 3.66, 22.853], [3.504, 8.961, 24.692], [3.542, 3.712, 26.647], [8.75, 5.462, 24.692], [2.25, 5.461, 26.277], [0.723, 0.091, 21.528], [6.823, 5.631, 21.843], [5.878, 9.173, 22.322], [2.249, 8.961, 26.275], [0.285, 6.274, 17.757], [8.792, 0.215, 26.639], [8.791, 7.212, 26.65], [7.498, 8.961, 26.273], [3.022, 8.689, 19.018], [10.166, 0.213, 25.172], [6.351, 3.711, 26.698], [3.501, 5.462, 24.69], [7.5, 1.963, 26.269], [3.541, 7.212, 26.645], [4.916, 0.213, 25.174], [6.353, 0.214, 26.698], [1.101, 3.711, 26.704], [4.014, 5.695, 22.51], [7.498, 5.461, 26.275], [0.449, 5.07, 13.862], [3.814, 1.866, 22.582], [1.103, 0.214, 26.698], [1.101, 7.214, 26.708], [6.35, 7.213, 26.701], [7.492, 9.832, 18.927], [10.263, 7.934, 14.407], [9.875, 6.968, 22.971], [4.913, 3.712, 25.173], [8.752, 8.959, 24.69], [6.685, 7.188, 17.634], [4.2, 0.732, 18.667], [0.778, 1.964, 24.885], [4.913, 7.21, 25.174], [10.488, 2.259, 14.843], [2.815, 5.008, 19.125], [7.494, 3.395, 22.593], [2.132, 5.916, 22.246], [9.794, 5.406, 20.92], [2.233, 7.398, 12.193], [7.231, 0.191, 21.965], [4.813, 9.012, 16.97], [5.679, 3.951, 15.301], [5.218, 7.386, 16.847], [9.392, 3.5, 19.049], [6.982, 8.609, 13.677], [0.909, 8.941, 15.428], [7.733, 4.074, 16.811], [7.768, 3.104, 18.424], [7.418, 2.27, 20.306], [9.616, 5.972, 16.196], [2.772, 10.242, 18.469], [8.755, 0.03, 14.071], [8.369, 8.562, 19.726], [8.92, 1.73, 17.052], [5.386, 6.987, 15.073], [1.471, 0.38, 19.439], [7.732, 2.307, 14.839], [7.975, 4.902, 14.271], [4.12, 3.353, 16.033], [1.506, 4.817, 17.62], [6.746, 4.408, 19.163], [9.103, 7.311, 18.758], [3.958, 1.71, 15.785], [9.623, 6.027, 14.313], [6.535, 1.847, 18.056], [5.204, 9.609, 20.602], [3.988, 3.695, 17.748], [10.28, 10.292, 16.026], [9.26, 1.296, 15.401], [2.886, 4.124, 15.229], [4.047, 6.417, 17.666]]}, "structure_after_r2SCAN": {"cell_angstrom": [10.5, 10.5, 32.0], "elements": "Si Si O O Si O O Si O Si Si Si O O O O Si Si O O O O Si O O O O O Si O Si O O O O O Si O Si O Si O O O O O O O O O Si O Si Si Si Si O Si O O O O O Si Si O O O O O O Si O Hf O Hf O O O O O O O O O Hf O Hf Hf O O O O O O Hf Hf O Hf Hf O O O O O O Hf Hf O Hf Hf Hf O O Hf O Hf O O Hf O Hf O O Hf Hf O Hf O O O O O O Hf O O O O Hf O Hf O O O O O O O Tc O O Nb O Tc O O Tc O Tc O O O O O Tc O O O O Nb O O O O Tc O O", "tags": "0110000100011010001011010101101001010110101110000001011100011110110101012221211111212112122112121111211222211121222122222222121122211122112211111111111111111111111111111111111111", "positions_angstrom": [[4.136, 7.156, 6.491], [7.813, 9.988, 12.962], [7.145, 2.054, 10.694], [8.192, 3.64, 8.81], [0.783, 10.255, 6.143], [3.46, 0.611, 9.175], [5.888, 6.121, 8.71], [3.034, 8.786, 12.64], [10.328, 5.417, 8.088], [1.398, 2.364, 6.637], [1.23, 7.497, 6.062], [5.862, 7.653, 13.395], [8.572, 9.384, 11.618], [1.045, 3.868, 6.213], [2.827, 2.429, 11.121], [9.166, 0.664, 9.008], [3.33, 0.616, 7.568], [4.938, 7.411, 9.107], [4.63, 8.465, 12.839], [4.761, 0.127, 7.029], [10.454, 9.278, 19.995], [6.303, 6.259, 12.695], [5.347, 4.935, 7.688], [2.674, 10.01, 11.713], [4.253, 4.158, 8.597], [7.355, 7.165, 10.581], [7.31, 9.97, 7.244], [1.45, 6.367, 9.947], [8.752, 7.928, 10.95], [4.71, 5.647, 6.372], [8.264, 3.154, 10.325], [0.608, 2.029, 8.018], [0.932, 1.259, 5.508], [1.188, 0.772, 10.269], [3.703, 7.352, 8.05], [3.246, 4.975, 11.454], [5.804, 9.42, 7.313], [4.95, 3.701, 9.803], [7.553, 5.961, 11.698], [8.168, 1.87, 6.863], [0.022, 1.509, 9.479], [9.794, 10.191, 6.74], [2.519, 3.622, 19.977], [4.69, 0.728, 11.167], [1.37, 7.624, 16.789], [0.265, 6.257, 5.619], [1.03, 7.616, 7.692], [5.348, 8.243, 6.244], [2.071, 10.156, 7.162], [5.714, 8.797, 8.816], [7.937, 3.423, 7.236], [9.796, 2.627, 10.486], [8.584, 0.428, 7.487], [2.918, 0.815, 10.688], [3.97, 3.552, 11.168], [2.731, 6.434, 10.948], [6.418, 3.913, 7.059], [10.377, 4.962, 6.526], [2.784, 7.264, 5.634], [4.122, 7.192, 10.477], [2.524, 9.112, 14.172], [7.905, 4.488, 11.242], [5.197, 3.039, 12.169], [0.256, 6.779, 8.857], [5.906, 1.597, 11.657], [9.002, 6.757, 12.186], [2.973, 2.084, 6.938], [9.738, 7.729, 9.701], [0.846, 8.879, 5.292], [1.959, 6.354, 19.287], [8.918, 4.305, 6.281], [7.754, 3.842, 14.96], [4.14, 0.24, 26.324], [10.76, 7.238, 24.86], [6.626, 1.988, 24.56], [9.202, 5.333, 22.309], [6.624, 5.487, 24.568], [2.089, 8.813, 21.375], [2.811, 10.06, 16.676], [5.247, 3.791, 22.661], [4.979, 5.072, 20.311], [6.727, 0.642, 12.741], [1.375, 8.986, 24.568], [5.605, 2.137, 20.609], [1.372, 5.489, 24.574], [1.369, 7.014, 21.2], [10.57, 0.335, 22.736], [2.847, 1.989, 25.952], [6.756, 0.793, 19.669], [9.389, 3.737, 26.329], [9.349, 1.993, 24.365], [2.722, 1.368, 21.816], [5.437, 0.224, 22.753], [4.102, 1.995, 24.368], [8.122, 8.069, 20.819], [10.76, 3.738, 24.857], [0.649, 3.59, 20.402], [10.582, 1.69, 20.587], [9.166, 1.758, 22.11], [6.804, 3.944, 20.748], [6.625, 8.987, 24.565], [5.576, 7.43, 22.65], [10.564, 3.643, 22.46], [4.101, 8.986, 24.372], [4.138, 3.737, 26.327], [9.347, 5.487, 24.372], [2.846, 5.487, 25.957], [1.355, 0.12, 21.242], [7.416, 5.687, 21.522], [6.548, 9.176, 22.057], [2.846, 8.986, 25.956], [0.681, 5.884, 17.549], [9.389, 0.24, 26.319], [9.387, 7.238, 26.33], [8.095, 8.986, 25.953], [3.641, 8.648, 18.929], [10.763, 0.238, 24.852], [6.947, 3.736, 26.378], [4.097, 5.487, 24.37], [8.097, 1.989, 25.949], [4.137, 7.237, 26.325], [5.513, 0.238, 24.854], [6.95, 0.24, 26.378], [1.697, 3.736, 26.384], [4.656, 5.714, 22.207], [8.095, 5.486, 25.955], [0.764, 5.093, 13.238], [4.473, 1.89, 22.282], [1.7, 0.239, 26.378], [1.697, 7.24, 26.388], [6.947, 7.238, 26.381], [8.059, 9.721, 18.591], [10.534, 7.896, 14.351], [10.489, 6.986, 22.673], [5.509, 3.737, 24.853], [9.349, 8.984, 24.37], [7.302, 7.036, 17.045], [4.847, 0.639, 18.437], [1.375, 1.99, 24.565], [5.51, 7.236, 24.854], [10.958, 2.062, 14.472], [3.403, 4.98, 18.865], [8.047, 3.447, 22.328], [2.781, 5.965, 21.95], [10.362, 5.471, 20.628], [2.306, 7.398, 12.204], [7.86, 0.267, 21.539], [5.471, 9.009, 16.927], [6.084, 3.961, 14.954], [5.719, 7.376, 16.65], [10.073, 3.839, 18.575], [7.103, 8.656, 13.64], [1.157, 8.865, 15.43], [8.08, 4.195, 16.508], [8.401, 3.147, 18.045], [8.176, 2.352, 20.047], [10.286, 5.593, 15.836], [3.412, 10.166, 18.278], [8.958, -0.004, 14.001], [9.01, 8.554, 19.431], [9.482, 2.008, 16.807], [5.413, 7.058, 14.913], [2.151, 0.403, 19.217], [8.157, 2.338, 14.57], [8.334, 4.966, 13.992], [4.66, 3.188, 15.766], [2.178, 4.726, 17.319], [7.404, 4.447, 18.86], [9.51, 7.205, 18.493], [4.765, 1.524, 15.65], [10.046, 5.988, 14.0], [7.179, 1.862, 17.866], [5.889, 9.574, 20.33], [4.605, 3.645, 17.451], [10.57, 10.273, 15.986], [9.683, 1.307, 15.172], [3.273, 3.694, 15.001], [4.644, 6.442, 17.615]]}, "run_times": ["melt and quench of 2 cells with the learned potential PET-MAD, 64 runs (178 atoms): 2,289 to 5,426 s each on 4 vCPUs (AMD EPYC, Intel Xeon).", "r²SCAN relaxation, 127 runs (178 atoms): 216 to 880 s each on 16 vCPUs (AMD EPYC, Intel Xeon).", "HSE06 single point, 4 runs (178 atoms): 954 to 1,669 s each on 16 vCPUs (AMD EPYC, Intel Xeon)."]}